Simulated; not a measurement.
{"formula": "Mg3Al4", "space_group": "R-3m", "property": "electric field gradients and quadrupole couplings", "method": {"name": "r²SCAN", "program": "dft", "known_error": "In our tests on 74 crystals, 83 quadrupole couplings of various elements lay typically 10% from the measured ones, and within 25% four times in five, though small ones can be far off."}, "notes": ["The gradients are for atoms at rest. Vzz is the tensor's principal value of largest size. A coupling is the size of eQVzz/h, for the isotope's tabulated quadrupole moment Q (Stone, IAEA, INDC(NDS)-0833, 2021). A site's number counts its element's sites in the structure's order."], "caution": "Some of these results are doubtful; see the notes after them.", "values": {"sites": {"Mg1": {"Vzz_1e21_V_per_m2": 1.31, "asymmetry": 0.0, "isotope": "25Mg", "quadrupole_coupling_size_MHz": 6.32, "highest_NQR_line_MHz": 1.9}, "Mg2": {"Vzz_1e21_V_per_m2": -0.62, "asymmetry": 0.0, "isotope": "25Mg", "quadrupole_coupling_size_MHz": 2.97, "highest_NQR_line_MHz": 0.89}, "Al1": {"Vzz_1e21_V_per_m2": 1.43, "asymmetry": 0.0, "Vzz_axis": "along c (towards a neighbouring Al)", "isotope": "27Al", "quadrupole_coupling_size_MHz": 5.08, "highest_NQR_line_MHz": 1.52}, "Al2": {"Vzz_1e21_V_per_m2": -0.7, "asymmetry": 0.0, "Vzz_axis": "along c (along its bonds to Al and Mg)", "isotope": "27Al", "quadrupole_coupling_size_MHz": 2.48, "highest_NQR_line_MHz": 0.743}}}, "structure": {"cell": {"a": 4.656, "c": 21.553}, "sites": [["Mg", "3a", 0, 0, 0], ["Mg", "6c", 0, 0, 0.4309], ["Al", "6c", 0, 0, 0.1701], ["Al", "6c", 0, 0, 0.2987]], "relaxed_in": "r²SCAN", "starting_structure": "a calculated one from the Open Quantum Materials Database"}, "ground_state": {"method": "r²SCAN", "program": "dft", "energy_above_hull_meV_per_atom": 98, "magnetic_order": "none"}, "notes_on_the_results": {"notes": ["By Löwdin's projections, Al1's p orbital along the axis of Vzz holds 0.85 electrons, and the two across it 0.89 each on average; Al2's p orbital along the axis of Vzz holds 0.93 electrons, and the two across it 0.95 each on average. These counts move charge from anions to cations, so they compare only between sites with like neighbours, and to about 0.03 electron. In our tests an imbalance of under 0.2 electron followed the gradient poorly.", "At Mg1 and Mg2, a coarser mesh of k-points may change the gradient by up to a quarter, or by 0.04 × 10²¹ V/m² where it is small."]}, "run_times": {"this_property": ["r²SCAN single point with electric field gradients (7 atoms, 2,916 k-points): 11 s on 16 vCPUs (Intel Xeon).", "r²SCAN single point with electric field gradients (7 atoms, 1,372 k-points): 11 s on 4 vCPUs (Intel Xeon).", "r²SCAN single point (7 atoms, 864 k-points): 16 s on 4 vCPUs (Intel Xeon).", "Together these used 4.7 vCPU-minutes."]}}